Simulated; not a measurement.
{"formula": "YbHAt", "space_group": "P4/nmm", "property": "refractive index and optical absorption", "method": {"name": "r²SCAN with spin–orbit coupling, by independent particles, with the shift that would give HSE06's gap without the coupling, and without excitons, local fields or phonons", "program": "dft", "known_error": "We have no test on compounds of ytterbium, and in our tests on 54 other crystals with direct gaps over 1.2 eV, it missed the refractive index measured below the gap by 3% on average."}, "notes": ["Each transition is smeared by 0.1 eV, which limits how well an onset is placed.", "HSE06 puts ytterbium's filled 4f levels too high, so a gap that starts from them is too narrow, and far too narrow with the coupling.", "The remaining notes are on the crystal's structure and ground state.", "Nearly all the compounds of At from which the hull is built are copies of like elements' compounds, so a missing competing phase is likelier than usual.", "r²SCAN puts ytterbium's filled 4f states too high, so the real gap may be much wider than r²SCAN's.", "The ground state's two gaps alone don't show whether spin–orbit coupling has inverted the bands.", "With spin–orbit coupling a gap in r²SCAN+rVV10 is usually too narrow, unless the bands are inverted, so it needn't be nearer the real one than the gap without."], "caution": "Some of these results are doubtful; see the notes after them.", "values": {"refractive_index_at_long_wavelengths": 2.48, "electronic_permittivity": 6.15, "refractive_index_at_589_nm": 3.04, "refractive_index_at_589_nm_by_polarisation": {"across c": 3.11, "along c": 2.9}, "birefringence_at_long_wavelengths": 0.078, "birefringence_at_589_nm": 0.204, "abbe_number": null, "onset_of_direct_absorption_at_1_per_μm_eV": 2.03, "onset_above_band_gap_eV": 0.15, "onset_of_direct_absorption_at_10_per_μm_eV": 2.25, "direct_absorption_at_589_nm_per_μm": 3.1, "efficiency_of_an_ideal_solar_cell_0.5_μm_thick_by_direct_absorption_percent": 19.9}, "structure": {"origin_choice": 2, "cell": {"a": 4.013, "c": 8.939}, "sites": [["Yb", "2c", 0.25, 0.25, 0.1262], ["H", "2a", 0.75, 0.25, 0], ["At", "2c", 0.25, 0.25, 0.6839]], "relaxed_in": "r²SCAN+rVV10", "starting_structure": "a guess, made by putting other elements into another crystal's structure, with its cell estimated from like compounds, by learned potentials and a fit to DFT's volumes"}, "ground_state": {"method": "r²SCAN+rVV10", "program": "dft", "energy_above_hull_meV_per_atom": 0, "magnetic_order": "none"}, "notes_on_the_results": {"notes": ["The shift to HSE06's gap, of 1.84 eV, is probably set by d or f levels. It would then be false for the other transitions, and this spectrum far from the real one.", "Every transition is moved up by 1.84 eV, which without the coupling would make the least direct gap 2.37 eV, as in HSE06. The coupling narrows r²SCAN's least direct gap by 0.34 eV, to 0.19 eV, which the shift makes 2.03 eV. It narrows r²SCAN's band gap by 0.32 eV, and the same change turns the 2.20 eV in HSE06 into 1.88 eV.", "The polarisations' onsets lie close together: their spread, from where one reaches 1 per μm to where all do, is 0.08 eV.", "Up to 9 eV, the mean ε₂, smoothed by 0.1 eV, has 5 peaks, of which the lowest in energy and the most prominent are 5.0 at 2.9 eV, 7.9 at 6.6 eV, 7.4 at 7.4 eV and 6.8 at 8.8 eV.", "Light of 589 nm lies above the direct gap, so the index there is the real part of a complex one, which we haven't tested and which can change fast with the wavelength. The mean index doesn't rise from 656 nm to 486, where it is 2.82 and 2.71, so it has no Abbe number.", "Sunlight (AM1.5G) offers 17.5 mA/cm² above the band gap of 1.88 eV, of which a film 500 nm thick on a mirror, with no reflection at its front, absorbs 13.7 by direct transitions. With only the radiative loss of a perfect absorber with that gap, a film's efficiency would be 19.9%. That is as uncertain as the absorption near the edge.", "Without the coupling, by the same functional and shift, absorption would reach 1 per μm at 2.42 eV, which is 0.22 eV above its band gap of 2.20 eV; the spread between polarisations would be 0.15 eV; the index at 589 nm would be 2.49; a film's efficiency would be 12.4%.", "Local fields would lower the index and the absorption most for light polarised perpendicular to its layers. In our tests on four layered semiconductors, that index less the one within the layers was 0.2 to 0.6 too high, so a large birefringence may be half the real one, and a small one many times too small or of the wrong sign. The shift exceeds the unshifted direct gap with the coupling, so the strength of the absorption near the edge is uncertain. r²SCAN misplaces the f levels of Yb, so the transitions from or to them are unreliable.", "HSE06's own gap with the coupling is 1.63 eV, where this spectrum takes 1.88.", "The remaining notes are on the crystal's structure and ground state.", "One compound that might be among its lowest competing phases, Yb₆At₁₃ (structure by analogy, space group P-1, with 38 atoms in its primitive cell), went uncalculated, so the energy above the hull may be too low.", "r²SCAN binds trivalent Yb too weakly, by about 0.6 eV for each Yb atom beyond its usual error, and divalent YbCl₂ by 0.4, in our tests against measurement. Spin–orbit coupling, left out unless a result names it, is strong in At. In our r²SCAN tests it raised four astatides' formation energies by 0.2 eV per At atom, lowered KAtF₄'s by as much, and narrowed the astatides' gaps by up to 0.9 eV."]}, "run_times": {"this_property": ["r²SCAN single point, 2 runs (6 atoms): 11 s (64 k-points) and 25 s (294 k-points) on 4 vCPUs (Intel Xeon).", "r²SCAN single point with band energies, 2 runs (6 atoms, 192 k-points): 26 s (bands at 36 k-points) and 36 s (bands at 106 k-points) on 4 vCPUs (Intel Xeon).", "HSE06 single point with band energies (6 atoms, 147 k-points, bands at 7 k-points): 2.5 min on 16 vCPUs (Intel Xeon).", "r²SCAN+SOC single point with band energies (6 atoms, 100 k-points, with a search for the band edges over many further k-points): 78 s on 16 vCPUs (Intel Xeon).", "r²SCAN+SOC ground state and band symmetries (6 atoms, 144 k-points): 38 s on 16 vCPUs (Intel Xeon).", "r²SCAN+SOC single point with independent-particle optics (6 atoms, 216 k-points, 13,824-point k-mesh for the optics, 76 empty bands): 33 min on 32 vCPUs (Intel Xeon).", "r²SCAN single point with independent-particle optics (6 atoms, 216 k-points, 13,824-point k-mesh for the optics, 38 empty bands): 3.3 min on 16 vCPUs (Intel Xeon).", "r²SCAN single point with independent-particle optics (6 atoms, 216 k-points, 38 empty bands, k·p interpolation between the k-points): 3.0 min on 4 vCPUs (Intel Xeon).", "Together these used 20 vCPU-hours."]}}